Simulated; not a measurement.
{"formula": "BaSrAg2S2F2", "space_group": "P4mm", "property": "large polarons", "method": {"name": "r²SCAN, by Fröhlich's model and Feynman's solution of it, from the band masses, the Born charges and the vibrations at Γ", "program": "dft", "known_error": "In our tests on six simple semiconductors and halides, the electrons' coupling lay within 20% of the value that follows from measurements in five (listed by Devreese, arXiv:cond-mat/0004497) and was half of it in CuCl (whose measured phonon we took from memory), and holes, edges of d or f bands and compounds of Pb, Bi or Po weren't tested."}, "notes": ["Masses are in electron masses, at the polar phonons' energy from each band edge, and α is the Fröhlich coupling. The model leaves out short-range forces, which can trap a carrier whatever its α.", "The remaining notes are on the crystal's structure and ground state.", "r²SCAN puts Cu's and Ag's filled d levels too high, so such a compound's gap is typically 0.6 to 1.1 eV too narrow, and can close."], "values": {"electron_frohlich_coupling": 2.18, "electron_polaron_binding_meV": 66, "electron_polaron_mass_m_e": 0.62, "hole_frohlich_coupling": 4.24, "hole_polaron_binding_meV": 135, "hole_polaron_mass_m_e": null, "mean_longitudinal_polar_phonon_meV": 29}, "structure": {"cell": {"a": 4.155, "c": 9.253}, "sites": [["Ag", "2c", 0.5, 0, 0], ["Ba", "1a", 0, 0, 0.3447], ["Sr", "1b", 0.5, 0.5, 0.666], ["S", "1a", 0, 0, 0.8176], ["S", "1b", 0.5, 0.5, 0.1862], ["F", "2c", 0.5, 0, 0.5192]], "relaxed_in": "r²SCAN", "starting_structure": "a calculated one from the Open Quantum Materials Database"}, "ground_state": {"method": "r²SCAN", "program": "dft", "energy_above_hull_meV_per_atom": 6, "magnetic_order": "none"}, "notes_on_the_results": {"notes": ["ε∞ is 4.70 and ε₀ is 17.5, and 1/ε∞ − 1/ε₀, as a mean over directions, is 0.155. The longitudinal polar modes that screen most lie between 19 and 43 meV.", "Electrons, at Γ: the conductivity mass is 0.40, and α uses ⟨√m⟩² = 0.40. Summed over the polar modes, α is 2.18, and with a mean phonon of 29 meV the length √(ħ/2mω) is 18.1 Å. The polaron is bound by 65.6 meV, and its mass is 0.62.", "Holes, at Γ: the conductivity mass is 1.1, and α uses ⟨√m⟩² = 1.5, over 2 bands. Summed over the polar modes, α is 4.24, and with a mean phonon of 30 meV the length √(ħ/2mω) is 9.2 Å. The polaron is bound by 135 meV, and its mass is 4.3. With the band's anisotropy, the coupling adds to the polaron's mass, to first order, as α = 5.34 would in a round band. The bands' mixing, which is left out, would make the polaron heavier. By direction and band, the masses run from about 0.37 to 18 or more, so one mass stands for them only roughly. The band is no ellipsoid, and by a rough estimate its warping could change the polaron's mass by over a fifth. So the polaron's mass counts as no value.", "Each band within 0.12 eV of an edge is calculated out to 0.4 Å⁻¹ from it, and interpolated smoothly between the calculated directions. The conductivity mass is from the carriers' mean squared speed in those bands, by Boltzmann's weights. Their kT is set to two fifths of the phonons' energy, so that a parabolic band's current would be carried at that energy.", "For the coupling and the range of masses, a band is taken as a parabola in each direction, which understates α and the polaron's mass where it flattens further out. Where it doesn't reach the phonons' energy, the parabola is fitted where it comes nearest to that, and is rough. In the coupling, a split-off band counts by its Boltzmann factor at 300 K, or is left out if it's over 0.04 eV away and flat in some direction. A polaron's mass is the conductivity mass times the factor that Feynman's whole solution gives for the ellipsoid that best fits its band."]}, "run_times": {"this_property": ["r²SCAN DFPT Γ-point phonons, permittivity and Born charges with their ground state (8 atoms, 100 k-points, further k-points of its own for the field's response): 49 s on 16 vCPUs (Intel Xeon).", "r²SCAN single point with band energies (8 atoms, 64 k-points, bands at 49 k-points): 18 s on 4 vCPUs (Intel Xeon).", "r²SCAN single point with band energies (8 atoms, 64 k-points, bands at 169 k-points): 64 s on 4 vCPUs (Intel Xeon).", "Together these used 19 vCPU-minutes."]}}